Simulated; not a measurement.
{"formula": "SrAsP2", "space_group": "C2/m", "property": "optical response and colour of a metal", "method": {"name": "r²SCAN", "program": "dft", "known_error": "In our tests on 21 metals, its reflectance near 633 nm missed the measured one by 4 percentage points in the median, but by 19 to 28 in copper, TiN and AuAl₂, and in an earlier test by 38 in VN."}, "notes": ["The spectrum is that of independent particles, without local fields or spin–orbit coupling. The free electrons' damping isn't calculated, but taken as 0.1 eV. The transitions between bands are smeared by 0.1 eV, and their lifetimes, which would smooth peaks and dips, are left out.", "A reflectance is a flat surface's at normal incidence, and the colour is that of its mirror reflection in daylight. They and ε are means over polarisations. The film is free-standing and has that mean ε, and the sunlight is AM1.5G. The sphere is far smaller than the wavelength, and a value for a range is a mean over photon energy."], "caution": "Some of these results are doubtful; see the notes after them.", "structure": {"cell": {"a": 9.352, "b": 7.482, "c": 5.803, "beta": 113.03}, "sites": [["Sr", "4i", 0.1572, 0, 0.3424], ["As", "4i", 0.4945, 0, 0.2107], ["P", "8j", 0.1474, 0.2391, 0.8196]], "relaxed_in": "r²SCAN", "starting_structure": "a calculated one from the Open Quantum Materials Database"}, "values": {"unscreened_plasma_energy_of_free_electrons_eV": null, "polarisation_of_plasmon_and_onset": "none, as they are those of the mean ε", "lowest_plasmon_eV": null, "interband_onset_eV": null, "reflectance_percent": {"450 nm": 37, "550 nm": 37, "633 nm": 35, "650 nm": 35}, "permittivity_at_633_nm": {"ε1": 13, "ε2": 6.0}, "interband_ε2": {"0.5 eV": 2.3, "0.75 eV": 1.5, "1 eV": 1.7, "1.25 eV": 3.7, "1.5 eV": 5.3, "2 eV": 6.3, "3 eV": 10, "5 eV": 10}, "colour_CIELAB": {"L*": 67, "a*": -2, "b*": 0, "C*": 2}, "sunlight_absorbed_by_an_opaque_piece_percent": 65, "daylight_through_a_10_nm_film_percent": 41, "width_of_hyperbolic_range_eV": 0.0, "absorption_of_a_small_sphere_in_water_um2_per_um3": {"400 to 700 nm": 7.4, "700 to 1350 nm": 1.8}, "mean_interband_ε2_from_800_to_2500_nm": 2.8}, "ground_state": {"method": "r²SCAN", "program": "dft", "energy_above_hull_meV_per_atom": 35, "magnetic_order": "none"}, "notes_on_the_results": {"notes": ["In this method it is a semimetal, whose few free carriers depend on how the Fermi level is smeared. Their plasma energy comes out about 0.5 eV (0.6 along b, 0.5 at 20° from c and 0.4 at 43° from a), which is too rough to count as a value, and the plasmon gets none either.", "Up to 8 eV, the mean ε₂ of the transitions between bands has a local peak of 14 at 4.4 eV. It is already over 1 at 0.3 eV, the lowest energy that is looked at, so no onset is given.", "At 633 nm, depending on the polarisation, the reflectance runs from 33 to 38%, a contrast of 5 points.", "The absorption of a small sphere of it in water has no strong, clear peak between 0.5 and 5 eV, but rises to 44 μm² per μm³ by 5 eV. The sphere's plasmon needs ε₁ near −3.5 and a small ε₂.", "From 4.57 eV to 6.33 eV, ε₁ is negative for one polarisation and positive for another. But to count as hyperbolic it has to be larger in size than ε₂ in both, and no such range is 0.05 eV wide. Within that stretch it comes nearest at 5.84 eV, where ε is −2.3 + 11i at 52° from c and 1.7 + 8.3i at 28° from a.", "The remaining notes are on the crystal's structure and ground state.", "The ground state's bands, in r²SCAN, touch or overlap only slightly, and that functional can close a real gap."]}, "run_times": {"this_property": ["r²SCAN single point with independent-particle optics (8 atoms, 336 k-points, 168-point k-mesh for the optics, 98 bands, k·p interpolation between the k-points): 92 s on 4 vCPUs (AMD EPYC)."]}}